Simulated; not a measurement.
{"formula": "Sr2PdPt3As4", "space_group": "P-4m2", "property": "electric field gradients and quadrupole couplings", "method": {"name": "r²SCAN", "program": "dft", "known_error": "In our tests on 74 crystals, 83 quadrupole couplings of various elements lay typically 10% from the measured ones, and within 25% four times in five, though small ones can be far off."}, "notes": ["The gradients are for atoms at rest. Vzz is the tensor's principal value of largest size. A coupling is the size of eQVzz/h, for the isotope's tabulated quadrupole moment Q (Stone, IAEA, INDC(NDS)-0833, 2021). A site's number counts its element's sites in the structure's order.", "Spin–orbit coupling is left out, which can move the gradients at and beside Pt. In our tests it moved some heavy elements' by next to nothing, and Bi's in Bi₂Se₃ by over half."], "caution": "Some of these results are doubtful; see the notes after them.", "structure": {"cell": {"a": 4.488, "c": 9.931}, "sites": [["Sr", "2g", 0, 0.5, 0.2507], ["Pd", "1a", 0, 0, 0], ["Pt", "1b", 0.5, 0.5, 0], ["Pt", "2g", 0, 0.5, 0.6176], ["As", "1c", 0.5, 0.5, 0.5], ["As", "1d", 0, 0, 0.5], ["As", "2g", 0, 0.5, 0.8699]], "relaxed_in": "r²SCAN", "starting_structure": "a calculated one from the Alexandria database"}, "values": {"sites": {"Sr": {"Vzz_1e21_V_per_m2": 0.39, "asymmetry": 0.74, "isotope": "87Sr", "quadrupole_coupling_size_MHz": 2.88, "highest_NQR_line_MHz": 0.459}, "Pd": {"Vzz_1e21_V_per_m2": null}, "Pt1": {"Vzz_1e21_V_per_m2": null}, "Pt2": {"Vzz_1e21_V_per_m2": null}, "As1": {"Vzz_1e21_V_per_m2": -8.32, "asymmetry": 0.0, "Vzz_axis": "along c", "isotope": "75As", "quadrupole_coupling_size_MHz": 62.5, "highest_NQR_line_MHz": 31.3}, "As2": {"Vzz_1e21_V_per_m2": -8.13, "asymmetry": 0.0, "Vzz_axis": "along c", "isotope": "75As", "quadrupole_coupling_size_MHz": 61.1, "highest_NQR_line_MHz": 30.6}, "As3": {"Vzz_1e21_V_per_m2": -3.69, "asymmetry": 0.36, "Vzz_axis": "at right angles to c", "isotope": "75As", "quadrupole_coupling_size_MHz": 27.7, "highest_NQR_line_MHz": 14.2}}}, "ground_state": {"method": "r²SCAN", "program": "dft", "energy_above_hull_meV_per_atom": 54, "magnetic_order": "none"}, "notes_on_the_results": {"notes": ["In 10²¹ V/m², Vzz comes out as +1.32 (asymmetry 0.00) at Pd, −1.01 (asymmetry 0.00) at Pt1 and −2.05 (asymmetry 0.17) at Pt2. That isn't given as a value, since it's what is left of large parts that cancel, on which our codes have disagreed.", "By Löwdin's projections, As1's p orbital along the axis of Vzz holds 1.27 electrons, and the two across it 1.11 each on average; As2's p orbital along the axis of Vzz holds 1.26 electrons, and the two across it 1.11 each on average; As3's p orbital along the axis of Vzz holds 1.25 electrons, and the two across it 1.19 each on average. These counts move charge from anions to cations, so they compare only between sites with like neighbours, and to about 0.03 electron. In our tests an imbalance of under 0.2 electron followed the gradient poorly.", "At Sr, a coarser mesh of k-points may change the gradient by up to a quarter, or by 0.04 × 10²¹ V/m² where it is small."]}, "run_times": {"this_property": ["r²SCAN single point with electric field gradients, 2 runs (10 atoms): 21 s (968 k-points) and 30 s (1,960 k-points) on 16 vCPUs (AMD EPYC).", "r²SCAN single point (10 atoms, 432 k-points): 52 s on 4 vCPUs (AMD EPYC).", "Together these used 17 vCPU-minutes."]}}